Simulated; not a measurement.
{"formula": "Ba3Mn2IrO9", "space_group": "R-3m", "property": "band gap and magnetic moments under pressure", "method": {"name": "r²SCAN+U (U = 1.7 eV on Mn), from cells of slightly less and more volume with the shape and atoms relaxed, at 0 K", "program": "The DFT code (and the DFT code for the ground state's spin–orbit coupling)", "known_error": "In our tests of r²SCAN on nine mostly stiff crystals without moments, the gap's dE/d ln V was on average 1.0 eV from the measured one and its dE/dP 7 meV per GPa, though a soft crystal's error per GPa can be many times that, and those tests say nothing of a magnet's slopes."}, "notes": ["The remaining notes are on the crystal's structure and ground state.", "The ground state's two gaps alone don't show whether spin–orbit coupling has inverted the bands.", "The magnetic orders were compared without spin–orbit coupling, which is strong on Ir, and can change which is lowest.", "r²SCAN+U can choose the wrong magnetic order, or give one to a crystal that really has none."], "caution": "Some of these results are doubtful; see the notes after them.", "values": {"gap_slope_with_pressure_meV_per_GPa": -5.3, "gap_slope_with_log_volume_eV": 0.58, "least_direct_gap_slope_with_log_volume_eV": 0.59, "log_moment_slope_with_log_volume": 0.47, "hydrostatic_bulk_modulus_GPa": 109}, "structure": {"cell": {"a": 5.675, "c": 21.682}, "sites": [["Ba", "3a", 0, 0, 0], ["Ba", "6c", 0, 0, 0.2226], ["Mn", "6c", 0, 0, 0.3796], ["Ir", "3b", 0, 0, 0.5], ["O", "9e", 0.5, 0, 0], ["O", "18h", 0.15, 0.85, 0.5623]], "relaxed_in": "r²SCAN+U (U = 1.7 eV on Mn)", "starting_structure": "a calculated one from the Materials Project"}, "ground_state": {"method": "r²SCAN+U", "program": "The DFT code, and the DFT code for spin–orbit coupling, in r²SCAN's locally collinear form", "energy_above_hull_meV_per_atom": 25, "band_gap_eV": 0.25, "band_gap_with_spin_orbit_eV": 0.38, "magnetic_order": "antiferromagnetic"}, "notes_on_the_results": {"notes": ["With 1% less and more volume (steps of 0.01 in ln V), and the shape and atoms relaxed, in the same magnetic order, the pressure changes by +1.12 and −1.06 GPa, which is a bulk modulus of 109 GPa. Each 1% of volume changes a by 0.34% and c by 0.32%.", "The r²SCAN+U gap changes by −6 meV when squeezed and by +6 meV when stretched, so dE/d ln V is 0.58 eV and dE/dP is −5.3 meV per GPa.", "The least direct gap changes by −6 meV when squeezed and by +6 meV when stretched, so its dE/d ln V is 0.59 eV and its dE/dP is −5.5 meV per GPa.", "The integral of the spin density's size, which is 0.51 μB per atom, changes by −0.46% when squeezed and by +0.47% when stretched, so d ln m/d ln V is 0.47.", "A slope of under 1 eV in the volume is within the method's error, so even its sign is unsure.", "Spin–orbit coupling may invert the bands, and these values, which leave it out, could then be far off.", "The remaining notes are on the crystal's structure and ground state.", "In its magnetic order, a distortion strains the crystal by up to 0.8% and shifts atoms by up to 0.04 Å, which is averaged out in the structure that is given.", "The crystal has moments on Ir, which has no U, and in our tests on such compounds so narrow a gap in r²SCAN+U was typically a seventh of HSE06's.", "That build's U acts on slightly different orbitals, and its runs started from the ground state's moments, but not from its filling of the orbitals. The two runs' gaps are 0.38 eV with the coupling and 0.27 eV without it. The gap with the coupling is given as it stands, so its difference from the ground state's own gap includes the change of PAW data. With the coupling, single spins ended up to 44° from their starting order and axis, so its changes include that.", "With spin–orbit coupling, Ir's spin density can point many ways within each atom, and r²SCAN has no unique form for that. The run with it takes the locally collinear form, which follows the spin's direction at each point. The gap and Ir's spin can depend strongly on that choice, and on the code. The projected form, which is the DFT code's default and takes only the spin along one axis, tends to give narrower gaps, and the multicollinear form wider ones. None is known to be the most accurate."]}, "run_times": {"this_property": ["r²SCAN+U relaxation in a fixed cell, 7 runs (30 atoms, 100 k-points, spin-polarised): from 35 s (2 steps) to 82 s (7 steps) on 16 vCPUs (AMD EPYC), summing to 7.0 min.", "r²SCAN+U single point with band energies, 3 runs (30 atoms, 100 k-points, bands at 122 k-points, spin-polarised): 67 to 75 s each on 16 vCPUs (AMD EPYC), summing to 3.6 min.", "Together these used 2.8 vCPU-hours."]}}